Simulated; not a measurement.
{"formula": "MnSnF4", "space_group": "I4_1md", "property": "magnetic ground state among collinear orders", "method": {"name": "r²SCAN+U (U = 1.7 eV on Mn)", "program": "dft", "known_error": "On oxides and halides with a U in our tests, it told rightly whether a magnet has a net moment or is an antiferromagnet in 158 of 184, missed measured ordered moments by 0.3 μB on average, and gave an order to 10 of 11 that really have none. Its competing phases and elements may have used any of our builds. Put on one zero, their energies agreed within 0.13 meV per atom in nine of ten, but about one magnetic run in fifty ended in another state."}, "notes": ["The moments are spins alone, and a site's is that within a sphere whose radius is about 0.4 of its atom's shortest bond.", "The values with spin–orbit coupling rest on a further run, with no atom moved and the spins started along c. All the others leave it out.", "In our tests on five chlorides and bromides, the gap in r²SCAN with a U was up to 1.5 eV too narrow. We have tested no fluoride, whose gap may be several eV too narrow."], "caution": "Some of these results are doubtful; see the notes after them.", "values": {"magnetic_order": "antiferromagnetic", "kind_of_order_is_decided_in_this_method": true, "net_moment_μB_per_formula_unit": 0.0, "site_moments_μB": {"Mn": [4.26, -4.26]}, "with_spin_orbit": {"sizes_of_spin_moments_μB": {"Mn": 4.26}}, "without_it_on_the_same_k_points": {"sizes_of_spin_moments_μB": {"Mn": 4.26}}, "list_of_orders": [{"order": "the ground state's order (spins opposed in all of the Mn–Mn pairs at 4.06 Å, none at 6.28 Å and none at 7.28 Å)", "energy_meV_per_magnetic_atom": -11.7}, {"order": "spins opposed in 3/4 of the Mn–Mn pairs at 4.06 Å, half at 6.28 Å and half at 7.28 Å", "energy_meV_per_magnetic_atom": -8.9}, {"order": "spins opposed in half of the Mn–Mn pairs at 4.06 Å, half at 6.28 Å and all at 7.28 Å", "energy_meV_per_magnetic_atom": -6.0}, {"order": "spins opposed in half of the Mn–Mn pairs at 4.06 Å, all at 6.28 Å and none at 7.28 Å", "energy_meV_per_magnetic_atom": -5.9}, {"order": "parallel spins", "energy_meV_per_magnetic_atom": 0}]}, "structure": {"cell": {"a": 7.276, "c": 7.194}, "sites": [["Mn", "4a", 0, 0, 0], ["Sn", "4a", 0, 0, 0.5025], ["F", "8b", 0, 0.1801, 0.7596], ["F", "8b", 0, 0.2061, 0.2064]], "relaxed_in": "r²SCAN+U (U = 1.7 eV on Mn)", "starting_structure": "a calculated one from the Alexandria database"}, "ground_state": {"method": "r²SCAN+U", "program": "dft", "energy_above_hull_meV_per_atom": 104}, "notes_on_the_results": {"notes": ["By their coarse meshes of k-points, the list's energies can be several meV off.", "Another structure of this formula, one from Alexandria in space group P-1, lies 86 meV per atom below the crystal.", "Spins are opposed in all of the Mn–Mn pairs at 4.06 Å. The spins form alternating (110) layers, 2.6 Å apart. The pairs that F bridges at over 140° are Mn–F–Mn at 4.06 Å (144°), all opposed.", "This is the lowest state found from seven collinear starts. The list's distances and energies, per Mn, are from rougher runs with fewer k-points, on the structure relaxed from parallel spins. With the full k-points, and relaxed only where that promised a gain, this state lies 11.7 meV per Mn below parallel spins. Relaxing this order promised next to no gain, so its structure is the one to which the parallel start relaxed. The list leaves out further states, from −3.1 up."]}}